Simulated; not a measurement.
{"formula": "Ca2Nb2O7", "space_group": "Cmc2_1", "property": "relaxed structure and formation energy", "method": {"name": "r²SCAN", "program": "dft", "known_error": "On oxides and halides in our tests, it missed measured formation enthalpies by 0.07 eV per atom and volumes by 1% on average. Its competing phases and elements may have used any of our builds. Put on one zero, their energies agreed within 0.13 meV per atom in nine of ten, but about one magnetic run in fifty ended in another state."}, "notes": ["A learned potential took the relaxation's first steps, and DFT finished it. No distortion of lower symmetry was looked for, except any that an order of spins or orbitals brings, so the crystal may be unstable against one.", "The hull is built from a list of measured and predicted phases of these elements, in the same method. Most of those were relaxed by a learned potential and then loosely by DFT, which in a few left the potential's cell as it was.", "In our tests the cohesive energies of 22 transition metals missed by 0.4 eV per atom on average, and a compound carries its elements' errors in proportion.", "A label such as Ca1 counts that element's sites, in the structure's order.", "The formation energy is relative to fcc Ca, bcc Nb and O₂ molecules.", "In a wide-gap oxide of Ti, V, Nb, Ta, Mo or W, the gap in r²SCAN is typically 0 to 15% below the measured edge of absorption, by our tests."], "values": {"formation_energy_eV_per_atom": -3.178, "energy_above_hull_meV_per_atom": 22, "cohesive_energy_eV_per_atom": 6.53, "band_gap_eV": 3.45, "gap_is_direct": false, "least_direct_gap_eV": 3.67, "density_g_per_cm3": 4.39, "volume_Å3_per_atom": 13.0, "magnetic_order": "none", "dimensions_of_bonding": 3, "is_polar": true, "nearest_neighbours_Å": {"Nb–O": 1.81, "Ca–O": 2.33}, "neighbours": {"Ca1": "10 O (7 at 2.36 to 2.59 and 3 at 2.98 to 3.10 Å) [2 more O at 3.21 Å]", "Ca2": "9 O (7 at 2.33 to 2.88 and 2 at 3.26 Å) [1 more O at 3.67 Å]", "Nb1": "6 O at 1.83 to 2.28 Å [NbO₆ octahedron, uneven bonds, angles 79 to 101°]", "Nb2": "6 O (5 at 1.81 to 2.00 and 1 at 2.29 Å) [NbO₆ octahedron, uneven bonds, angles 78 to 102°]", "O1": "2 Nb at 1.99 Å (155° apart) and 3 Ca (1 at 2.50, 1 at 2.54 and 1 at 3.10 Å)", "O2": "2 Nb at 1.98 Å (157° apart) and 2 Ca at 2.59 and 2.88 Å", "O3 and O4": "1 Nb at 1.83 to 1.89 Å and 3 Ca at 2.33 to 2.66 Å", "O5": "2 Nb at 1.81 and 2.28 Å (154° apart) and 4 Ca (2 at 3.21 and 2 at 3.26 Å)", "O6": "2 Nb at 2.00 and 2.08 Å (137° apart) and 2 Ca at 2.36 Å", "O7": "2 Nb at 1.94 and 2.29 Å (160° apart) and 4 Ca (2 at 2.53 and 2 at 2.98 Å)"}, "shortest_distances_of_other_pairs_Å": {"Ca–Nb": 3.33, "Nb–Nb": 3.8, "Ca–Ca": 3.86}, "lowest_mixture_of_other_formulas": [{"formula": "CaNb2O6", "space_group": "Pbcn", "share_of_atoms": 0.545, "formation_energy_eV_per_atom": -3.127, "structure_is_from": "the Materials Project"}, {"formula": "Ca4Nb2O9", "space_group": "P2_1/c", "share_of_atoms": 0.455, "formation_energy_eV_per_atom": -3.243, "structure_is_from": "the Materials Project"}], "energy_above_that_mixture_meV_per_atom": 2}, "measured": ["Measured on Ca2Nb2O7 (phase not stated): band gap 4.3 eV (powder).", "Measured on Ca2Nb2O7 (phase not stated): density 4.496 g/cm³ (from XRD lattice parameters).", "Measured on Ca2Nb2O7 (phase not stated): density 4.39 g/cm³.", "Measured on Ca2Nb2O7 (P21): formation enthalpy -3346 kJ/mol (298.15 K).", "Measured on Ca2Nb2O7 (Pna21): volume 12.73 Å³/atom (293 K, diffraction).", "Measured on Ca2Nb2O7 (Pna21): volume 12.72 Å³/atom (diffraction)."], "structure": {"cell": {"a": 3.879, "b": 26.363, "c": 5.594}, "sites": [["Ca", "4a", 0, 0.0505, 0], ["Ca", "4a", 0, 0.2127, 0.4448], ["Nb", "4a", 0, 0.3388, 0.4875], ["Nb", "4a", 0, 0.4415, 0.0109], ["O", "4a", 0, 0.0452, 0.5534], ["O", "4a", 0, 0.1485, 0.0271], ["O", "4a", 0, 0.2829, 0.6988], ["O", "4a", 0, 0.3007, 0.2139], ["O", "4a", 0, 0.3839, 0.8358], ["O", "4a", 0, 0.4111, 0.339], ["O", "4a", 0, 0.4858, 0.735]], "relaxed_in": "r²SCAN", "before_relaxation": {"source": "a guess, made by putting other elements into another crystal's structure, and relaxing or resizing it with learned potentials", "space_group": "Cmc2_1", "cell": {"a": 3.865, "b": 26.344, "c": 5.597}, "sites": [["Ca", "4a", 0, 0.0509, 0], ["Ca", "4a", 0, 0.2109, 0.4396], ["Nb", "4a", 0, 0.3384, 0.4833], ["Nb", "4a", 0, 0.4413, 0.0081], ["O", "4a", 0, 0.0452, 0.5507], ["O", "4a", 0, 0.1489, 0.0277], ["O", "4a", 0, 0.2822, 0.693], ["O", "4a", 0, 0.3012, 0.208], ["O", "4a", 0, 0.3833, 0.8351], ["O", "4a", 0, 0.4111, 0.3378], ["O", "4a", 0, 0.4854, 0.7323]]}}, "notes_on_the_results": {"notes": ["Through its 10 O, Ca1 shares faces with 4 Ca and 4 Nb, edges with 4 Nb, and corners with 7 Ca. Through its 9 O, Ca2 shares faces with 2 Ca and 2 Nb, edges with 4 Ca and 1 Nb, and corners with 1 Ca and 4 Nb. Through its 6 O, Nb1 shares faces with 2 Ca, edges with 3 Ca, and corners with 2 Ca and 4 Nb (Nb–O–Nb 137 to 157°). Through its 6 O, Nb2 shares faces with 4 Ca, edges with 2 Ca, and corners with 2 Ca and 6 Nb (Nb–O–Nb 137 to 160°).", "The crystal lies 22 meV per atom above another structure of this formula, in space group Pna2_1. That structure has a formation energy of −3.200 eV per atom and 12.7 Å³ per atom, and is listed with 88 atoms in its primitive cell. On its own mesh of k-points, that structure's gap is 3.6 eV in r²SCAN. The Materials Project or the COD lists a sample in that space group.", "The relaxed crystal is itself among the listed phases, one built by analogy with a form of Sr₂Nb₂O₇.", "No moments survive from a start with parallel spins.", "The band gap is indirect, from the zone-boundary point k = (0.5, 0.5, 0) to Γ. The least direct gap lies at Γ. Here k is in the reciprocal axes of the conventional cell."]}, "run_times": {"relaxation_and_ground_state": ["The learned potential PET-MAD, first guess at the structure, which DFT may not use (22 atoms): 14 s on 4 vCPUs (AMD EPYC).", "r²SCAN single point (22 atoms, 40 k-points, spin-polarised): 30 s on 4 vCPUs (AMD EPYC).", "r²SCAN single point (22 atoms, 160 k-points): 14 s on 16 vCPUs (AMD EPYC).", "r²SCAN relaxation (22 atoms, 40 k-points, 7 steps): 14 s on 16 vCPUs (AMD EPYC).", "r²SCAN single point with band energies (22 atoms, 40 k-points, bands at 62 k-points): 24 s on 16 vCPUs (AMD EPYC).", "r²SCAN single point with band energies (22 atoms, 40 k-points, bands at 10 k-points): 21 s on 4 vCPUs (AMD EPYC).", "Together these used 18 vCPU-minutes."]}}